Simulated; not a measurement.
{"formula": "Ca2MgAg", "space_group": "P4/mmm", "property": "electric field gradients and quadrupole couplings", "method": {"name": "r²SCAN", "program": "dft", "known_error": "In our tests on 74 crystals, 83 quadrupole couplings of various elements lay typically 10% from the measured ones, and within 25% four times in five, though small ones can be far off."}, "notes": ["The gradients are for atoms at rest. Vzz is the tensor's principal value of largest size. A coupling is the size of eQVzz/h, for the isotope's tabulated quadrupole moment Q (Stone, IAEA, INDC(NDS)-0833, 2021)."], "caution": "Some of these results are doubtful; see the notes after them.", "values": {"sites": {"Ca": {"Vzz_1e21_V_per_m2": 0.13, "asymmetry": 0.0, "isotope": "43Ca", "quadrupole_coupling_size_MHz": 0.127, "highest_NQR_line_MHz": 0.027}, "Mg": {"Vzz_1e21_V_per_m2": 0.07, "asymmetry": 0.0, "Vzz_axis": "along c", "isotope": "25Mg", "quadrupole_coupling_size_MHz": 0.323, "highest_NQR_line_MHz": 0.097}, "Ag": {"Vzz_1e21_V_per_m2": -2.61, "asymmetry": 0.0}}}, "structure": {"cell": {"a": 3.735, "c": 8.039}, "sites": [["Ca", "2g", 0, 0, 0.2759], ["Mg", "1c", 0.5, 0.5, 0], ["Ag", "1d", 0.5, 0.5, 0.5]], "relaxed_in": "r²SCAN", "starting_structure": "a calculated one from the Alexandria database"}, "ground_state": {"method": "r²SCAN", "program": "dft", "energy_above_hull_meV_per_atom": 48, "magnetic_order": "none"}, "notes_on_the_results": {"notes": ["At Mg, a coarser mesh of k-points changes the gradient by 15%.", "At Ca and Ag, a coarser mesh of k-points may change the gradient by up to a quarter, or by 0.04 × 10²¹ V/m² where it is small."]}, "run_times": {"this_property": ["r²SCAN single point with electric field gradients (4 atoms, 8,820 k-points): 13 s on 16 vCPUs (AMD EPYC).", "r²SCAN single point with electric field gradients (4 atoms, 3,388 k-points): 19 s on 4 vCPUs (AMD EPYC).", "Together these used 4.7 vCPU-minutes."]}}